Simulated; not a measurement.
{"formula": "Pd5B2", "space_group": "C2/c", "property": "phonon-limited electrical resistivity", "method": {"name": "Harmonic phonons and their coupling to the electrons by linear response in r²SCAN, without spin–orbit coupling, and then the Boltzmann equation, whose result our own script scales to the converged plasma energy", "program": "dft", "known_error": "In our tests it gave 0.35 to 1.6 times the measured resistivities of 37 compounds, and typically 0.85 times."}, "notes": ["The mesh of phonons stands for a supercell 12 Å wide. The electrons' smearing of 0.4 eV, with which the phonons were calculated, can hide a weak charge-density wave. For the sums over the Fermi surface, the phonons and their coupling were interpolated onto a much denser mesh.", "The resistivity that is given without an axis is the inverse of the conductivity's mean over directions, the mean free path is a mean too, and the plasma energy a root mean square.", "In our tests on 20 superconductors, λ in r²SCAN was typically 1.5 times the value inferred from experiment."], "caution": "Some of these results are doubtful; see the notes after them.", "structure": {"cell": {"a": 12.866, "b": 4.96, "c": 5.492, "beta": 97.11}, "sites": [["Pd", "4e", 0, 0.0689, 0.25], ["Pd", "8f", 0.0962, 0.4089, 0.9193], ["Pd", "8f", 0.2121, 0.0708, 0.3149], ["B", "8f", 0.1144, 0.2014, 0.5782]], "relaxed_in": "r²SCAN", "starting_structure": "a measured one from the Crystallography Open Database"}, "values": {"resistivity_300K_microohm_cm": 19, "principal_resistivity_300K_microohm_cm": [17, 18, 23], "directions_of_principal_resistivity": ["along b", "at 14° to a", "at 7° to c"], "resistivity_rise_300K_percent_per_K": 0.38, "resistivity_77K_microohm_cm": 3.1, "resistivity_of_8nm_wire_along_best_of_three_axes_300K_microohm_cm": 34, "current_weighted_mean_free_path_300K_nm": 8.5, "drude_lifetime_300K_fs": 14, "electronic_thermal_conductivity_by_wiedemann_franz_300K_W_per_m_K": 38, "plasma_energy_eV": 4.3, "principal_plasma_energy_eV": [3.9, 4.4, 4.5], "directions_of_principal_plasma_energy": ["at 14° to c", "along b", "at 22° to a"], "root_mean_square_fermi_speed_1e6_m_per_s": 0.54, "states_of_both_spins_at_fermi_level_per_eV_per_atom": 0.3, "electron_phonon_coupling_lambda": 0.31, "transport_electron_phonon_coupling": 0.31, "phonon_energy_below_which_half_of_the_transport_coupling_lies_meV": 14, "phonon_energy_below_which_half_of_the_resistivity_at_77K_lies_meV": 11}, "measured": ["Measured: resistivity 26 μΩ cm (293 K)."], "ground_state": {"method": "r²SCAN", "program": "dft", "energy_above_hull_meV_per_atom": 8, "magnetic_order": "none"}, "notes_on_the_results": {"notes": ["In μΩ cm, the resistivity is 1207 times the transport coupling, λ_tr, over the square of the plasma energy in eV, times 0.93 for how fully 300 K excites the phonons, and times 1.00 for the rest: the current favours the states that scatter least, and the bands change within kT of the Fermi level. The rise with temperature and the value at 77 K are by Ziman's formula, which at 77 K lay 10 to 80% above the full Boltzmann equation in our tests.", "The wire is a square one along b, the best of three directions at right angles, whose walls scatter every electron diffusely. Wires in other directions may differ: in our two tests on cubic metals, they gave up to 7% more in NiAl, and about twice as much in ReO₃.", "The mean free path isn't scaled to the converged plasma energy, and its convergence with the mesh for the Fermi surface wasn't checked. With an eighth of the points on the mesh for the Fermi surface, the resistivity comes out 2% higher, and changes by up to 3% along single directions, and the wire's differs by 4%. The full mesh's density of states is within 3% of the converged one. The phonons' own mesh wasn't refined. The phonons were calculated directly at none of the wavevectors that would double the primitive cell, so an instability there could be missed."]}, "run_times": {"this_property": ["r²SCAN single point, 2 runs (14 atoms): 8 s (50 k-points) and 34 s (540 k-points) on 4 vCPUs.", "r²SCAN relaxation (14 atoms, 240 k-points, 3 steps): 11 s on 16 vCPUs (AMD EPYC).", "r²SCAN DFPT electron–phonon coupling with its ground state, Boltzmann resistivity and Eliashberg equations (14 atoms, 243 k-points, 9-point q-mesh, 4,608-point fine k- and q-mesh): 5.1 h on 60 vCPUs (Intel Xeon).", "Together these used 307 vCPU-hours."]}}